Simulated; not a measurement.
{"formula": "ZrTi2Ni2Pd2As4", "space_group": "Pm", "property": "band gap", "method": {"name": "HSE06, without phonons or spin–orbit coupling", "program": "dft", "known_error": "In our tests HSE06 closed several narrow gaps, of up to 0.3 eV, and an optical one of 0.75 eV. A zero can also be false where the real crystal has a lower symmetry."}, "values": {"band_gap_eV": 0.0}, "structure": {"cell": {"a": 6.358, "b": 3.758, "c": 7.407, "beta": 91.71}, "sites": [["Zr", "1a", 0, 0, 0], ["Ti", "1a", 0.5018, 0, 0.1364], ["Ti", "1b", 0.9278, 0.5, 0.6333], ["Ni", "1a", 0.6009, 0, 0.7602], ["Ni", "1b", 0.3214, 0.5, 0.8754], ["Pd", "1a", 0.0986, 0, 0.3857], ["Pd", "1b", 0.8134, 0.5, 0.2577], ["As", "1a", 0.2283, 0, 0.6984], ["As", "1a", 0.6794, 0, 0.4562], ["As", "1b", 0.2412, 0.5, 0.1912], ["As", "1b", 0.6937, 0.5, 0.9276]], "relaxed_in": "r²SCAN", "starting_structure": "a calculated one from the Open Quantum Materials Database"}, "ground_state": {"method": "r²SCAN", "program": "dft", "energy_above_hull_meV_per_atom": 34, "band_gap_eV": 0.0, "magnetic_order": "none"}, "notes_on_the_results": {"notes": ["The valence and conduction bands overlap, by at least 0.48 eV."]}, "run_times": {"this_property": ["HSE06 single point with band energies (11 atoms, 105 k-points, bands at 16 k-points): 49 s on 16 vCPUs (AMD EPYC)."]}}